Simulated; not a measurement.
{"formula": "Sr2LaTi2O7", "space_group": "Cm", "property": "band gap", "method": {"name": "HSE06, without phonons or spin–orbit coupling", "program": "dft", "known_error": "In our tests HSE06 left no gap in two magnets that are measured to have one of about 1 eV or more."}, "notes": ["The calculation keeps the crystal's symmetry, so it could miss a gap that needs orbitals or charges to order, or atoms to pair.", "The remaining notes are on the crystal's structure and ground state.", "r²SCAN+U can choose the wrong magnetic order, or give one to a crystal that really has none.", "A U can give moments to a compound with one d electron that really has none, as it does the metal SrVO₃, and VO₂, whose ions really pair.", "With a U, an order of the d orbitals can distort a crystal far more than it really does."], "caution": "The crystal's structure or ground state is in some doubt; see the notes after the results.", "values": {"band_gap_eV": 0.0, "sizes_of_the_largest_moments_within_atomic_spheres_μB": {"Ti": 0.59}}, "structure": {"cell": {"a": 20.804, "b": 3.92, "c": 7.88, "beta": 100.92}, "sites": [["Sr", "2a", 0, 0, 0], ["Sr", "2a", 0.0001, 0, 0.5015], ["Sr", "2a", 0.1775, 0, 0.0882], ["Sr", "2a", 0.1775, 0, 0.5907], ["La", "2a", 0.8102, 0, 0.4058], ["La", "2a", 0.8101, 0, 0.9059], ["Ti", "2a", 0.4001, 0, 0.2006], ["Ti", "2a", 0.4, 0, 0.7009], ["Ti", "2a", 0.5925, 0, 0.7969], ["Ti", "2a", 0.593, 0, 0.2972], ["O", "2a", 0.0915, 0, 0.2964], ["O", "2a", 0.092, 0, 0.7967], ["O", "2a", 0.2974, 0, 0.1471], ["O", "2a", 0.2973, 0, 0.6515], ["O", "2a", 0.392, 0, 0.4484], ["O", "2a", 0.3933, 0, 0.9456], ["O", "2a", 0.4918, 0, 0.2476], ["O", "2a", 0.4925, 0, 0.7458], ["O", "2a", 0.5915, 0, 0.0409], ["O", "2a", 0.592, 0, 0.5522], ["O", "2a", 0.6969, 0, 0.8495], ["O", "2a", 0.6978, 0, 0.3492], ["O", "2a", 0.8922, 0, 0.1967], ["O", "2a", 0.8932, 0, 0.6974]], "relaxed_in": "r²SCAN+U (U = 1.4 eV on Ti)", "starting_structure": "a calculated one, made by putting other elements into a structure from the Materials Project or the Crystallography Open Database and relaxing it with the learned potential PET-OMat"}, "ground_state": {"method": "r²SCAN+U", "program": "dft", "energy_above_hull_meV_per_atom": 6, "band_gap_eV": 0.0, "magnetic_order": "ferromagnetic", "kind_of_order_is_decided_in_this_method": false}, "notes_on_the_results": {"notes": ["Neither spin has a gap at the Fermi level in HSE06.", "The remaining notes are on the crystal's structure and ground state.", "The crystal's structure is within 0.1 Å of space group I4mm.", "The crystal's relaxation began in space group I4mm with 12 atoms in the primitive cell, and didn't keep that symmetry.", "The ground state's Fermi level lies about 1.2 eV above a gap of about 2.0 eV, with 2 electrons between them for every 24 atoms.", "The crystal comes out as a metal with its U, which suits insulators: a U favours moments, and an order of charges or orbitals that would open a gap can be missed."]}, "run_times": {"this_property": ["HSE06 single point with band energies (24 atoms, 64 k-points, bands at 7 k-points, spin-polarised): 3.5 min on 16 vCPUs (AMD EPYC).", "HSE06 single point with band energies (24 atoms, 64 k-points, bands at 7 k-points, spin-polarised): 2.1 min on 32 vCPUs (AMD EPYC).", "PBEsol+U single point, 2 runs (24 atoms, 10 k-points, spin-polarised): 17 to 21 s each on 4 vCPUs (AMD EPYC).", "PBEsol+U search for the lowest filling of the orbitals (24 atoms, 10 k-points, spin-polarised, light settings): 6.7 min on 4 vCPUs (AMD EPYC).", "Together these used 2.5 vCPU-hours."]}}